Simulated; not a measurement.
{"formula": "MgCu2Si", "space_group": "Cmcm", "property": "Bader charges", "method": {"name": "r²SCAN, with Bader's analysis of the density", "program": "our DFT code", "known_error": "In our tests on over 100 crystals, our DFT code's and VASP's mean charges of an element differed by 0.01 e in the median, and by about 0.3 e at most, in perchlorates, where our DFT code's match a calculation with all the electrons."}, "notes": ["A Bader charge is not an oxidation state: in a salt it's usually smaller, and in an alloy it also counts how the atoms share the space.", "Our own script averages the atoms' charges, and gives any maximum of the density on a bond between two like atoms of a non-metal or metalloid to those atoms.", "Electrons between the atoms, as in an electride, count as an atom's unless the density has a maximum there."], "values": {"mean_charges_e": {"Mg": 1.62, "Cu": -0.5, "Si": -0.63}, "mean_basin_volumes_Å3": {"Mg": 6.0, "Cu": 16.6, "Si": 18.3}}, "structure": {"cell": {"a": 3.842, "b": 9.054, "c": 6.613}, "sites": [["Mg", "4c", 0, 0.0619, 0.25], ["Cu", "8f", 0, 0.3539, 0.0608], ["Si", "4c", 0, 0.7717, 0.25]], "relaxed_in": "r²SCAN", "starting_structure": "a calculated one from the Alexandria database"}, "ground_state": {"method": "r²SCAN", "program": "our DFT code", "energy_above_hull_meV_per_atom": 110, "magnetic_order": "none"}, "run_times": {"this_property": ["Our DFT code, r²SCAN single point with Bader charges (8 atoms, 800 k-points): 26 s on 4 vCPUs (AMD EPYC)."]}}